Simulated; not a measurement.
{"formula": "ZnV2O6", "space_group": "Pbcn", "property": "point defect", "of": {"defect": "V on Zn's site"}, "method": {"name": "DD-RSH-CAM supercell at one k-point, with the atoms held where r²SCAN left them after a search in PBEsol, and corrected for its size", "program": "Our DFT code for the hybrid's energies, with VASP 6.6.1 for the search and the defect's orbitals, our DFT code for the band gap and the permittivities, and pydefect 0.10.1 for the correction", "known_error": "This sort of defect wasn't checked systematically, but donors' levels deeper than 0.1 eV were 0.4 eV from measured ones on average, and anion vacancies' 0.2 eV. Those checks against measurement, and any on this hybrid's levels in the notes, took its energies from VASP, and weren't repeated with our DFT code's, which are used here."}, "notes": ["Charges from +3 to −3 were calculated, in a supercell of 144 atoms whose images lie 11.1 Å apart. There, at one mean-value k-point, away from Γ, VASP relaxed 36 defect structures with PBEsol, and then, with r²SCAN, the best at each charge that the defect held. A relaxation stops, often at its first step in the second functional, once it is predicted to gain under 4 meV more in the first or 8 meV in the second, and that gain is counted. One that runs out of steps may have up to 50 meV left. The size correction (after Kumagai and Oba) uses a static permittivity of 22 to 34 by axis.", "Where V has a partly filled d or f shell, its levels are less sure, since its structures and spins come from semilocal functionals, and a hybrid too can misplace such a shell.", "Only the nearest neighbours are listed, so longer bonds may be left out.", "The remaining notes are on the crystal's structure and ground state.", "In our tests on thirteen oxides of pentavalent V, the gap in r²SCAN was from 13% narrower than the measured one to 30% wider, and more often wider."], "caution": "Some of these results are doubtful; see the notes after them.", "values": {"host_band_gap_eV": 4.2, "stable_charges": [3, 2, 1, -3], "transition_levels": [{"charges": "+3/+2", "above_valence_band_eV": 1.41, "below_conduction_band_eV": 2.78}, {"charges": "+2/+1", "above_valence_band_eV": 2.2, "below_conduction_band_eV": 2.0}, {"charges": "+1/-3", "above_valence_band_eV": 2.6, "below_conduction_band_eV": 1.6}]}, "structure": {"cell": {"a": 13.515, "b": 5.589, "c": 4.778}, "sites": [["Zn", "4c", 0, 0.188, 0.25], ["V", "8d", 0.1627, 0.3158, 0.7464], ["O", "8d", 0.0837, 0.1247, 0.5988], ["O", "8d", 0.0984, 0.3997, 0.0516], ["O", "8d", 0.2467, 0.3644, 0.4046]], "relaxed_in": "r²SCAN", "starting_structure": "a calculated one from the Materials Cloud three-dimensional crystals database, as copied in the data set Massive Atomic Diversity"}, "ground_state": {"method": "r²SCAN", "program": "our DFT code", "energy_above_hull_meV_per_atom": 11, "magnetic_order": "none"}, "notes_on_the_results": {"notes": ["VASP then ran DD-RSH-CAM on seven of the defect's structures and on the perfect cell, with the atoms held. Those are the states that were stable in r²SCAN or might become so, with any other spin that lay lowest in PBEsol but that neither of the two could hold, and the hybrid hasn't tested any other charge. The valence-band top is the perfect cell's highest level, moved by r²SCAN's step from its k-point to the true top, and the gap of 4.2 eV is DD-RSH-CAM's by our DFT code. DD-RSH-CAM's share of exact exchange falls from 100% at short range to 15% at long range, which is the inverse of the crystal's electronic permittivity, and is half way between at 0.3 Å. Where a band edge is made of d levels whose shell isn't full, DD-RSH-CAM's gap can be far too wide: by 1 to 3 eV in the monoxides from MnO to NiO (Liu et al., 2020, J. Phys.: Condens. Matter 32, 015502). In our tests it is 0.7 eV too wide in TiO₂, whose shell is empty, and in LiCoO₂, whose cobalt has no moment, it is 6.5 eV where HSE06 gives 4.2. Our DFT code then ran each of VASP's DD-RSH-CAM supercells again, with its own PAW files, starting from VASP's spins, and sought no other spin. The hybrid's energies and forces, the potentials for its size corrections and the perfect cell's levels are all our DFT code's. VASP's runs give only the shapes and heights of the defect's orbitals, which decide whether a state counts, and the atoms' shares of the spin.", "As the Fermi level rises through the gap, the defect's charge goes from +3 to +2, then +1, then −3. (+3/+2) lies 1.41 eV above the valence-band top and 2.78 eV below the conduction-band bottom. (+2/+1) lies 2.20 eV above the valence-band top and 2.00 eV below the conduction-band bottom. (+1/−3) lies 2.60 eV above the valence-band top and 1.60 eV below the conduction-band bottom. It takes more than one electron at once (negative U), and there the charge 0 lies 0.27 eV higher, −1 lies 0.49 eV higher and −2 lies 0.80 eV higher.", "Counting from the valence-band top, the study from r²SCAN's energies, in HSE06's gap of 3.5 eV, has (+3/+2) at 1.96 eV; (+2/+1) at 2.23 eV; (+1/0) at 2.59 eV; (0/−1) at 2.95 eV; (−1/−2) at 3.01 eV; (−2/−3) at 3.31 eV. That puts (+3/+2) 1.55 eV, (+2/+1) 1.28 eV, (+1/0) 0.92 eV, (0/−1) 0.55 eV, (−1/−2) 0.49 eV and (−2/−3) 0.20 eV below HSE06's conduction-band bottom. Not all of that study's levels are settled. That study's figures are by VASP.", "At a charge of +3, it has 6 O at 1.73 to 2.13 Å, where Zn had 6 O at 2.02 to 2.20 Å. At a charge of +2, with one unpaired electron and 77% of the atoms' spin on one V, it has 6 O at 1.74 to 2.14 Å, where Zn had 6 O at 2.02 to 2.20 Å. At a charge of +1, with two unpaired electrons and 77% of the atoms' spin on one V, it has 6 O at 1.91 to 2.07 Å, where Zn had 6 O at 2.02 to 2.20 Å. At a charge of −3, with four unpaired electrons and 86% of the atoms' spin on six V, it has 6 O at 1.92 to 2.10 Å, where Zn had 6 O at 2.02 to 2.20 Å.", "At a charge of −3, DD-RSH-CAM leaves a force of 4.2 eV/Å, net of any in the perfect cell, on an atom, so that state might gain up to some tenths of an eV by relaxing.", "The remaining notes are on the crystal's structure and ground state.", "Another structure of this formula, one from the Materials Project in space group C2/m, lies 6 meV per atom below the crystal."]}, "run_times": {"this_property": ["Our DFT code, r²SCAN DFPT permittivity and Born charges with their ground state (36 atoms, 40 k-points, further k-points of its own for the field's response): 31 s on 16 vCPUs (AMD EPYC).", "Our DFT code, RPA@r²SCAN dielectric matrix at one q-point with its ground state (36 atoms, 4 k-points, 1,506 empty bands, 150 eV screening cutoff): 98 s on 16 vCPUs (AMD EPYC).", "Our DFT code, DD-RSH-CAM single point (36 atoms, 24 k-points): 3.2 min on 16 vCPUs (AMD EPYC).", "Our DFT code, DD-RSH-CAM's screened stand-in single point with band energies (36 atoms, 24 k-points, bands at 6 k-points): 6.5 min on 16 vCPUs (AMD EPYC).", "Our DFT code, r²SCAN single point (36 atoms, 24 k-points): 17 s on 4 vCPUs (AMD EPYC).", "Our DFT code, HSE06 single point with band energies (36 atoms, 24 k-points, bands at 6 k-points): 4.4 min on 16 vCPUs (AMD EPYC).", "Our DFT code, r²SCAN single point with band energies (36 atoms, 64 k-points, bands at 4 k-points): 8 s on 16 vCPUs (AMD EPYC).", "Our DFT code, r²SCAN DFPT Γ-point phonons, permittivity and Born charges with their ground state (36 atoms, 40 k-points, further k-points of its own for the field's response): 1.8 min on 16 vCPUs (AMD EPYC).", "pydefect, finite-size charge corrections, 46 runs: 2 to 5 s each on 4 vCPUs, summing to 2.1 min.", "pydefect, finite-size charge corrections, 6 runs: 2 to 5 s each on 16 vCPUs, summing to 19 s.", "Our DFT code, DD-RSH-CAM single point of a supercell, 7 runs (144 atoms, 1 k-point): from 12 min to 34 min (spin-polarised) on 16 vCPUs (Intel Xeon), summing to 3.0 h.", "Our DFT code, DD-RSH-CAM single point of a supercell (144 atoms, 1 k-point): 11 min on 4 vCPUs (Intel Xeon).", "Its runs, timed or not, include those on the perfect crystal, and the semilocal search for the defect's structures."]}}